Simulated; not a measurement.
{"formula": "SrAg3Au8", "space_group": "R3m", "property": "Mössbauer parameters", "of": {"nucleus": "197Au"}, "method": {"name": "r²SCAN", "program": "dft", "known_error": "Those of linear gold(I) were 11 to 38% too small, and those of square-planar gold(III) up to 1.9 mm/s off, most of all where the measured one is near zero."}, "notes": ["Spin–orbit coupling is left out, which can move the gradients at and beside Au. In our tests it moved some heavy elements' by next to nothing, and Bi's in Bi₂Se₃ by over half."], "structure": {"cell": {"a": 5.517, "c": 27.197}, "sites": [["Sr", "3a", 0, 0, 0], ["Ag", "3a", 0, 0, 0.1309], ["Ag", "3a", 0, 0, 0.4962], ["Ag", "3a", 0, 0, 0.6047], ["Au", "3a", 0, 0, 0.3128], ["Au", "3a", 0, 0, 0.8132], ["Au", "9b", 0.166, 0.834, 0.3987], ["Au", "9b", 0.1676, 0.8324, 0.8946]], "relaxed_in": "r²SCAN", "starting_structure": "a calculated one from the Alexandria database"}, "values": {"sites": {"Au1": {"isomer_shift_mm_per_s": null, "quadrupole_splitting_mm_per_s": -3.57, "Vzz_1e21_V_per_m2": -33.7, "asymmetry": 0, "Vzz_axis": "along c"}, "Au2": {"isomer_shift_mm_per_s": null, "quadrupole_splitting_mm_per_s": -2.86, "Vzz_1e21_V_per_m2": -27.0, "asymmetry": 0, "Vzz_axis": "along c"}, "Au3": {"isomer_shift_mm_per_s": null, "quadrupole_splitting_mm_per_s": -3.32, "Vzz_1e21_V_per_m2": -31.0, "asymmetry": 0.24, "Vzz_axis": "at 35° to its shortest bond (to Au)"}, "Au4": {"isomer_shift_mm_per_s": null, "quadrupole_splitting_mm_per_s": -3.0, "Vzz_1e21_V_per_m2": -27.6, "asymmetry": 0.38, "Vzz_axis": "at 35° to its shortest bond (to Au)"}}}, "ground_state": {"method": "r²SCAN", "program": "dft", "energy_above_hull_meV_per_atom": 64, "magnetic_order": "none"}, "notes_on_the_results": {"notes": ["The parameters are for atoms at rest. Velocities are for the γ ray of 77.3 keV. The splitting has the sign of eQVzz, for the ground level's tabulated quadrupole moment Q of +547 mb (Stone, IAEA, INDC(NDS)-0833, 2021). A site's number counts its element's sites in the structure's order.", "At Au1 the isomer shift comes out as +2.20 mm/s.", "At Au2 the isomer shift comes out as +1.02 mm/s.", "At Au3 the isomer shift comes out as +1.82 mm/s.", "At Au4 the isomer shift comes out as +1.32 mm/s.", "By Löwdin's projections in the DFT code, Au1's d orbitals hold 9.72 electrons, and dxy + dx²−y² − (dxz + dyz)/2 − dz² is +0.04, with z along the axis of Vzz; Au3's d orbitals hold 9.73 electrons, and dxy + dx²−y² − (dxz + dyz)/2 − dz² is +0.05, with z along the axis of Vzz; Au4's d orbitals hold 9.74 electrons, and dxy + dx²−y² − (dxz + dyz)/2 − dz² is +0.05, with z along the axis of Vzz. These counts move charge from anions to cations, so they compare only between sites with like neighbours, and to about 0.03 electron. A positive imbalance makes Vzz more positive, but uneven p orbitals, which aren't counted, often outweigh it.", "The isomer shift is against a source in Pt, from the density at the nucleus by a straight line that is fitted to the measured shifts of 12 sites. It misses those by nearly a fifth of their range, so the shift isn't given as a value."]}, "run_times": {"this_property": ["r²SCAN single point with electric field gradients (12 atoms, 864 k-points): 94 s on 4 vCPUs (Intel Xeon).", "r²SCAN single point with electric field gradients on a coarser k-mesh as a check (12 atoms, 392 k-points): 88 s on 4 vCPUs (Intel Xeon).", "r²SCAN single point (12 atoms, 392 k-points): 70 s on 4 vCPUs (Intel Xeon).", "Together these used 17 vCPU-minutes."]}}